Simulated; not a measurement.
{"formula": "K3La2PrO6", "space_group": "C2/m", "property": "relaxed structure and formation energy", "method": {"name": "r²SCAN", "program": "our DFT code", "known_error": "On compounds of trivalent lanthanides with 4f in the core in our tests, it missed measured volumes by 1.5% and five formation enthalpies by 0.1 eV per atom on average. Its competing phases and elements may have used any of our builds. Put on one zero, their energies agreed within 0.13 meV per atom in nine of ten, but about one magnetic run in fifty ended in another state."}, "notes": ["A learned potential took the relaxation's first steps, and DFT finished it. No distortion of lower symmetry was looked for, except any that an order of spins or orbitals brings, so the crystal may be unstable against one.", "The hull is built from a list of measured and predicted phases of these elements, in the same method. Most of those were relaxed by a learned potential and then loosely by DFT, which in a few left the potential's cell as it was.", "A label such as K1 counts that element's sites, in the structure's order.", "Our list of phases has no other structure of this formula, so none was compared.", "Pr is calculated as trivalent, with its 4f electrons held in the core, so their moment and levels are left out. Its PAW file is pslibrary's, regenerated with an added f projector that was set by agreement with VASP.", "Holding 4f in the core leaves false steps in formation energy from one lanthanide to the next. In our tests against measurement, and relative to La₂O₃, the sesquioxides in plain r²SCAN are bound too weakly by 0.4 eV for each Pr, 0.25 for Nd and 0.1 for Sm, and too strongly by up to 0.1 for Tb to Er and 0.2 for Tm. Gd's and Lu's, with 4f in the valence, are 0.15 and 0.2 too weak on that scale. The steps are smaller in alloys. The energy above the hull mostly cancels these steps. A frozen 4f shell overstates the lanthanides' contraction. In our r²SCAN tests against measured cells, insulators' volumes were typically 2% too large with Pr or Nd and 1 to 2% too small with Dy to Tm, against 0.5% too large with Y, La or Lu. Pr's filled 4f level can really lie above the anions' bands, and narrow the gap greatly. Pr₂O₃'s measured optical gap is 3.9 eV (quoted by Boust et al., arXiv:2110.00400), while in our test HSE06 gave 5.3 with Pr's 4f shell frozen.", "The gap in r²SCAN is usually too narrow, unless a real 4f level lies inside it."], "values": {"formation_energy_eV_per_atom": -2.839, "energy_above_hull_meV_per_atom": 0, "band_gap_eV": 4.17, "gap_is_direct": true, "least_direct_gap_eV": 4.17, "density_g_per_cm3": 4.74, "volume_Å3_per_atom": 18.44, "magnetic_order_without_4f_moments": "none", "dimensions_of_bonding": 3, "is_polar": false, "nearest_neighbours_Å": {"Pr–O": 2.44, "La–O": 2.46, "K–O": 2.86}, "neighbours": {"K1": "6 O (4 at 2.86 and 2 at 2.87 Å) [KO₆ octahedron, angles 80 to 100°]", "K2": "6 O (4 at 2.86 and 2 at 2.87 Å) [KO₆ octahedron, angles 80 to 100°]", "La": "6 O at 2.46 Å [LaO₆ octahedron, angles 82 to 98°]", "Pr": "6 O at 2.44 Å [PrO₆ octahedron, angles 82 to 98°]", "O1": "1 Pr at 2.44 Å, 2 La at 2.46 Å and 3 K (2 at 2.86 and 1 at 2.87 Å)", "O2": "1 Pr at 2.44 Å, 2 La at 2.46 Å and 3 K (2 at 2.86 and 1 at 2.87 Å)"}, "shortest_distances_of_other_pairs_Å": {"K–K": 3.69, "La–La": 3.7, "La–Pr": 3.7, "K–Pr": 3.77, "K–La": 3.78}, "lowest_mixture_of_other_formulas": [{"formula": "KLaO2", "space_group": "R-3m", "share_of_atoms": 0.667, "formation_energy_eV_per_atom": -2.865, "structure_is_from": "the Materials Project"}, {"formula": "KPrO2", "space_group": "R-3m", "share_of_atoms": 0.333, "formation_energy_eV_per_atom": -2.785, "structure_is_from": "the Materials Project"}], "energy_above_that_mixture_meV_per_atom": 0}, "structure": {"cell": {"a": 6.405, "b": 11.093, "c": 6.586, "beta": 108.91}, "sites": [["K", "2a", 0, 0, 0], ["K", "4g", 0, 0.3336, 0], ["La", "4h", 0, 0.1667, 0.5], ["Pr", "2d", 0, 0.5, 0.5], ["O", "4i", 0.2331, 0, 0.6939], ["O", "8j", 0.2304, 0.3343, 0.694]], "relaxed_in": "r²SCAN", "before_relaxation": {"source": "a calculated one from the Alexandria database", "space_group": "C2/m", "cell": {"a": 6.428, "b": 11.134, "c": 6.659, "beta": 108.78}, "sites": [["K", "2a", 0, 0, 0], ["K", "4g", 0, 0.3336, 0], ["La", "4h", 0, 0.1667, 0.5], ["Pr", "2d", 0, 0.5, 0.5], ["O", "4i", 0.2321, 0, 0.6912], ["O", "8j", 0.2296, 0.3342, 0.6914]]}}, "notes_on_the_results": {"notes": ["Through its 6 O, La shares edges with 3 La and 3 Pr. Through its 6 O, Pr shares edges with 6 La. That count leaves out K.", "The formation energy is relative to bcc K, double hcp La, double hcp Pr and O₂ molecules.", "No moments survive from a start with parallel spins.", "The band gap is direct, at the zone-boundary point k = (0.5, 0.5, −0.5). The valence bands are as high at a point near k = (0.06, 0, 0.25), to within 0.01 eV. Here k is in the reciprocal axes of the conventional cell."]}, "run_times": {"relaxation_and_ground_state": ["The learned potential PET-OMat, first guess at the structure, which DFT may not use (12 atoms): 6 s on 4 vCPUs (Intel Xeon).", "Our DFT code, r²SCAN single point, 2 runs (12 atoms): 16 s (36 k-points, spin-polarised) and 19 s (192 k-points) on 4 vCPUs (Intel Xeon).", "Our DFT code, r²SCAN relaxation (12 atoms, 36 k-points, 5 steps): 14 s on 4 vCPUs (Intel Xeon).", "Our DFT code, r²SCAN single point with band energies (12 atoms, 36 k-points, bands at 107 k-points): 10 s on 16 vCPUs (Intel Xeon).", "Our DFT code, r²SCAN single point with band energies, 2 runs (12 atoms, 36 k-points): 11 s (bands at 10 k-points) and 14 s (bands at 68 k-points) on 4 vCPUs (Intel Xeon).", "Together these used 8.0 vCPU-minutes."]}}